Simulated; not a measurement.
{"formula": "Ag2HgGeTe2Se2", "space_group": "Fmm2", "property": "Seebeck coefficient against doping and temperature", "of": {"carriers": "electrons"}, "method": {"name": "Boltzmann equation at a constant relaxation time, on r²SCAN's bands with spin–orbit coupling and without rVV10", "program": "The DFT code and BoltzTraP2 26.3.1", "known_error": "In our tests on six undoped semimetals at 300 K, it had the wrong sign in four, and missed the measured coefficients by 9 to 177 μV/K. In later tests with the DFT code on ScAs and WSi₂, whose bands overlap by over 1 eV, it had the right signs, and missed their small coefficients by up to 7 μV/K. In our tests on 18 doped crystals with gaps under 1 eV in r²SCAN, it missed 76 measured coefficients by 24 μV/K in the median, and nine in ten by under 100."}, "notes": ["BoltzTraP2 interpolated the bands from 390 k-points that symmetry leaves distinct, and misses further points near the edges by about 2 meV.", "Each mass is that of one parabolic band with as many electrons and the same conductivity or Seebeck coefficient. Those are of the electrons alone, and count the undoped crystal's own among them.", "The values without an axis are for grains of all orientations side by side.", "While one sign of carrier conducts, the coefficient depends on how the relaxation time changes with energy, and not on its length. The second set of values has scattering in proportion to the density of states, which in doped crystals missed measurements by more, nearly always falling short, and sometimes had the wrong sign. Among undoped semimetals it had the measured sign in CoSi, NbP, NbAs, TaAs and ScAs, but on r²SCAN's bands not in Fe₂VAl.", "Doping only moves the Fermi level in the static crystal's bands, which is crude at 10²¹ per cm³. Phonon drag and polarons are left out, and whether the crystal can be so doped or so heated isn't calculated.", "The remaining notes are on the crystal's structure and ground state.", "r²SCAN+rVV10 puts Cu's and Ag's filled d levels too high, so such a compound's gap is typically 0.6 to 1.1 eV too narrow, and can close."], "caution": "Some of these results are doubtful; see the notes after them.", "values": {"net_doping_per_cm3": [1e+18, 1e+19, 1e+20, 1e+21], "seebeck_coefficient_microvolt_per_K": {"300 K": [-62, -119, -47, null], "600 K": [-49, -83, -95, null], "900 K": [-50, -65, -118, null]}, "seebeck_coefficient_with_scattering_by_density_of_states_microvolt_per_K": {"300 K": [-69, -66, -9, null], "600 K": [-86, -81, -28, null], "900 K": [-81, -78, -46, null]}, "seebeck_coefficient_by_axis_microvolt_per_K": {"a": {"300 K": [-6, -111, -48, null], "600 K": [23, -29, -94, null], "900 K": [24, 3, -103, null]}, "b": {"300 K": [-119, -122, -46, null], "600 K": [-139, -142, -96, null], "900 K": [-148, -150, -135, null]}, "c": {"300 K": [-99, -129, -47, null], "600 K": [-89, -112, -94, null], "900 K": [-95, -104, -121, null]}}, "conductivity_over_relaxation_time_1e18_per_ohm_m_s": {"300 K": [0.86, 1.7, 11, null], "600 K": [2.9, 3.2, 11, null], "900 K": [6.0, 6.3, 11, null]}, "conductivity_over_relaxation_time_by_axis_1e18_per_ohm_m_s": {"a": {"300 K": [1.2, 2.0, 14, null], "600 K": [4.2, 4.4, 13, null], "900 K": [9.0, 9.1, 14, null]}, "b": {"300 K": [0.82, 1.8, 11, null], "600 K": [2.4, 2.9, 11, null], "900 K": [5.0, 5.3, 11, null]}, "c": {"300 K": [0.56, 1.2, 8.6, null], "600 K": [2.0, 2.3, 8.3, null], "900 K": [4.2, 4.4, 8.3, null]}}, "undoped_seebeck_coefficient_microvolt_per_K": {"300 K": -41, "600 K": -44, "900 K": -49}, "undoped_seebeck_coefficient_with_scattering_by_density_of_states_microvolt_per_K": {"300 K": -66, "600 K": -86, "900 K": -81}, "undoped_seebeck_coefficient_by_axis_microvolt_per_K": {"a": {"300 K": 20, "600 K": 29, "900 K": 26}, "b": {"300 K": -110, "600 K": -138, "900 K": -148}, "c": {"300 K": -80, "600 K": -86, "900 K": -94}}, "undoped_conductivity_over_relaxation_time_1e18_per_ohm_m_s": {"300 K": 0.82, "600 K": 2.8, "900 K": 6.0}, "undoped_conductivity_over_relaxation_time_by_axis_1e18_per_ohm_m_s": {"a": {"300 K": 1.2, "600 K": 4.2, "900 K": 9.0}, "b": {"300 K": 0.76, "600 K": 2.4, "900 K": 4.9}, "c": {"300 K": 0.52, "600 K": 2.0, "900 K": 4.1}}, "undoped_carriers_of_each_sign_per_cm3": {"300 K": 3.2e+18, "600 K": 1.5e+19, "900 K": 4e+19}, "fermi_level_above_the_conduction_band_bottom_eV": {"300 K": [0.02, 0.06, 0.24, null], "600 K": [0.05, 0.07, 0.23, null], "900 K": [0.08, 0.1, 0.2, null]}, "conductivity_mass_in_electron_masses": {"300 K": [0.17, 0.18, 0.25, null], "600 K": [0.21, 0.22, 0.26, null], "900 K": [0.25, 0.26, 0.28, null]}, "seebeck_mass_in_electron_masses": {"300 K": [0.24, 0.26, 0.34, null], "600 K": [0.29, 0.3, 0.37, null], "900 K": [0.36, 0.36, 0.41, null]}, "highest_power_factor_over_relaxation_time_1e10_W_per_m_K2_s": {"300 K": 3.2, "600 K": 12, "900 K": 23}, "doping_at_that_power_factor_per_cm3": {"300 K": 3e+20, "600 K": 3e+20, "900 K": 4e+20}, "seebeck_coefficient_at_that_power_factor_microvolt_per_K": {"300 K": -34, "600 K": -64, "900 K": -87}, "with_a_coefficient_of_at_least_100_microvolt_per_K": {"highest_power_factor_over_relaxation_time_1e10_W_per_m_K2_s": {"300 K": 2.8, "600 K": 9.2, "900 K": 22}, "doping_at_that_power_factor_per_cm3": {"300 K": 2e+19, "600 K": 8e+19, "900 K": 3e+20}, "seebeck_coefficient_at_that_power_factor_microvolt_per_K": {"300 K": -101, "600 K": -100, "900 K": -100}}, "overlap_of_these_bands_eV": 0.01}, "structure": {"cell": {"a": 8.563, "b": 8.821, "c": 12.223}, "sites": [["Ag", "8b", 0.25, 0.25, 0], ["Hg", "4a", 0, 0, 0.2383], ["Ge", "4a", 0, 0, 0.7266], ["Te", "8c", 0, 0.2303, 0.8589], ["Se", "8d", 0.228, 0, 0.6128]], "relaxed_in": "r²SCAN+rVV10", "starting_structure": "a calculated one from the Open Quantum Materials Database"}, "ground_state": {"method": "r²SCAN+rVV10", "program": "dft", "energy_above_hull_meV_per_atom": 43, "magnetic_order": "none"}, "notes_on_the_results": {"notes": ["The undoped crystal's own electrons and holes change the coefficient by 10 μV/K or more up to 10¹⁹ per cm³ at 300 K, up to 10¹⁹ at 600 K and up to 10²⁰ at 900 K, and the second set's often at heavier doping and lower temperature too. Those values hang on the overlap, and on giving electrons and holes the same relaxation time. r²SCAN can close a real gap. HSE06 gives these bands a gap of 0.20 eV.", "The bands have next to no gap or overlap, against a gap or overlap of under 0.05 eV without spin–orbit coupling. A narrow gap or an overlap can change much with the method, and these results with it.", "Within 0.3 eV of their bottom, the conduction bands have minima at a point near k = (0.03, 0, 0.03) (one valley, in one spin–orbit branch), at the zone-boundary point k = (1, 0, 0) (one valley, 0.02 eV higher) and at the zone-boundary point k = (0, 1, 0) (one valley, 0.28 eV higher). Here k is in the reciprocal axes of the conventional cell. Valleys with a barrier of under 15 meV between them count as one. Where the coupling parts the spins, a valley that is named for a point may lie beside it.", "If the real crystal has a gap, even HSE06 may leave it too narrow or closed, since the structure was relaxed without one, which can move the bonds that set it.", "The undoped values hang on the overlap, and the coefficient above all on the assumption that electrons and holes have the same relaxation time.", "A null Seebeck coefficient at one doping is where the Fermi level would lie over 0.5 eV beyond the overlap, which wasn't calculated.", "The highest power factor is sought among the dopings of 10¹⁷ to 10²¹ per cm³ that give the coefficient the carriers' own sign, and leave the Fermi level within 0.5 eV of the overlap. At 300, 600 and 900 K its coefficient is under 100 μV/K in size, so the carriers' own conduction of heat would leave a poor thermoelectric."]}, "run_times": {"this_property": ["r²SCAN single point, 2 runs (8 atoms): 12 s (45 k-points) and 46 s (400 k-points) on 4 vCPUs (AMD EPYC).", "r²SCAN single point with band energies, 2 runs (8 atoms, 200 k-points): 24 s (bands at 194 k-points) and 44 s (bands at 551 k-points) on 16 vCPUs (AMD EPYC).", "r²SCAN single point with band energies, 2 runs (8 atoms, 200 k-points): 25 s (bands at 8 k-points) and 28 s (bands at 11 k-points) on 4 vCPUs (AMD EPYC).", "r²SCAN+SOC single point with band energies, 4 runs (8 atoms, 245 k-points): from 43 s (bands at 42 k-points) to 1.8 min (bands at 208 k-points) on 16 vCPUs (AMD EPYC), summing to 4.8 min.", "BoltzTraP2, band interpolation and Boltzmann transport (8 atoms, 10 bands, 390 irreducible k-points): 18 s on 4 vCPUs (AMD EPYC).", "BoltzTraP2, band interpolation and search for valleys (8 atoms, 10 bands, 390 irreducible k-points): 16 s on 4 vCPUs (AMD EPYC).", "Together these used 1.8 vCPU-hours."]}}